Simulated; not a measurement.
{"formula": "ZnSb", "space_group": "Pbca", "property": "an insulator's quasiparticle gap, as photoemission measures it", "method": {"name": "G₀W₀, starting from the crystal as relaxed in r²SCAN", "program": "dft", "settings": {"start": "HSE06"}, "as_run": ["G₀W₀ from HSE06, by the DFT code, on the structure that r²SCAN relaxed in the DFT code, with the screening's full dependence on frequency and without spin–orbit coupling or phonons."], "by_quantity": ["band gap, least direct gap: G₀W₀ from HSE06"], "in_general": "One step of many-body perturbation theory corrects a starting functional's band edges for screened exchange and correlation. Excitons, phonons and spin–orbit coupling, which usually lower absorption edges, are left out. Started from r²SCAN it averaged 0.1 eV above 24 simple solids' measured gaps, and started from HSE06 0.3, scattering by 0.2. From r²SCAN, shallow filled d levels left gaps too narrow, by 1.4 eV in CuCl and 0.5 in ZnO, probably partly because our basis is incomplete. The DFT code calculates the quasiparticle levels. Our own scripts extrapolate them in plane waves and k-points, interpolate the corrections onto the crystal's denser bands, and for heavy atoms may estimate spin–orbit coupling from its effect in r²SCAN."}, "notes": ["G₀W₀ from HSE06, by the DFT code, on the structure that r²SCAN relaxed in the DFT code, with the screening's full dependence on frequency and without spin–orbit coupling or phonons."], "caution": "Some of these results are doubtful; see the notes after them.", "values": {"band_gap_by_G₀W₀_from_HSE06_in_eV": 0.65, "least_direct_gap_by_G₀W₀_from_HSE06_in_eV": 0.98, "excess_of_the_least_direct_gap_over_the_band_gap_by_G₀W₀_from_HSE06_in_eV": 0.33}, "structure": {"cell": {"a": 6.22, "b": 7.729, "c": 8.138}, "sites": [["Zn", "8c", 0.0366, 0.1041, 0.1269], ["Sb", "8c", 0.1416, 0.5832, 0.8914]], "relaxed_in": "r²SCAN", "starting_structure": "a measured one from the Crystallography Open Database"}, "notes_on_the_results": {"notes": ["Band gap by G₀W₀: 0.65 eV, indirect, from a point near k = (0.43, 0, 0) to a point near k = (0.27, 0.24, 0.12). At their nearest, the two edges' k-points lie 0.27 Å⁻¹ apart. The least direct gap is 0.98 eV, at a point near k = (0.47, 0, 0). Here k is in the reciprocal axes of the conventional cell.", "In HSE06, G₀W₀'s two edge states lie 0.59 eV apart. With bare exact exchange in place of HSE06's exchange and correlation they would lie 4.3 eV apart, so screening takes back 3.7 eV. The quasiparticles' weights Z are 0.79 at the top and 0.79 at the bottom.", "Convergence: 32 k-points, with the screening and the empty bands cut off at 100 eV, give an unconverged 0.64 eV. Extrapolating the mesh, from 16 and 32 points, changes that by +0.01 eV. Extrapolating the basis, by runs with harder PAW files and cutoffs of up to 260 eV on a coarser mesh, and by a remainder that is fitted to higher cutoffs in small cells, changes it by 0.00 eV. An edge lies between the mesh's points, where the correction is interpolated. The numerical error is about ±0.07 eV, mostly from the basis.", "Spin–orbit coupling narrows r²SCAN's gap by 0.02 eV."], "on_the_method": {"caveats": ["An edge lies between the mesh's points, where the correction is interpolated. The numerical error is about ±0.07 eV, mostly from the basis."], "uncertainty_of_the_calculation": {"band gap": "0.07 eV"}}}, "run_times": {"this_calculation": ["G₀W₀@HSE06 quasiparticle energies with their ground state, 3 runs (16 atoms): from 16 min (2 k-points, 1,120 bands, 105 eV screening cutoff) to 23 min (16 k-points, 996 bands, 100 eV screening cutoff) on 16 vCPUs, summing to 56 min.", "G₀W₀@HSE06 quasiparticle energies with their ground state, 2 runs (16 atoms): 19 min (2 k-points, 3,889 bands, 260 eV screening cutoff) and 50 min (32 k-points, 996 bands, 100 eV screening cutoff) on 60 vCPUs (AMD EPYC).", "G₀W₀@HSE06 quasiparticle energies with their ground state (16 atoms, 2 k-points, 996 bands, 100 eV screening cutoff): 10 min on 4 vCPUs (AMD EPYC).", "r²SCAN single point with band energies, 2 runs (16 atoms, 72 k-points): 15 s (bands at 4 k-points) and 17 s (bands at 7 k-points) on 4 vCPUs (AMD EPYC).", "r²SCAN+SOC single point with band energies (16 atoms, 48 k-points, with a search for the band edges over many further k-points): 16 min on 16 vCPUs (AMD EPYC).", "Together these used 90 vCPU-hours."]}}